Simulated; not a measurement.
{"formula": "AuGaSn3", "space_group": "C2/c", "property": "Mössbauer parameters", "of": {"nucleus": "119Sn"}, "method": {"name": "r²SCAN", "program": "dft", "known_error": "In our tests its isomer shifts missed 27 measured ones by 0.12 mm/s on average, and its splittings were typically a quarter off, and too large for tin(II)."}, "notes": ["The parameters are for atoms at rest. Velocities are for the γ ray of 23.87 keV. The splitting has the sign of eQVzz, for the excited level's tabulated quadrupole moment Q of −132 mb (Stone, IAEA, INDC(NDS)-0833, 2021). A site's number counts its element's sites in the structure's order.", "The isomer shift is against CaSnO₃ or SnO₂, from the density at the nucleus by a straight line that is fitted to the measured shifts of 27 sites. How well it ranks similar crystals hasn't been tested.", "Spin–orbit coupling is left out, which can move the gradients at and beside Au and Sn. In our tests it moved some heavy elements' by next to nothing, and Bi's in Bi₂Se₃ by over half.", "Where the asymmetry is near 1, the signs and Vzz's axis say little.", "The remaining notes are on the crystal's structure and ground state.", "r²SCAN puts grey tin, the reference for Sn, about 0.1 eV per atom too far below white tin, the metal (against the real difference in Mehl et al., arXiv:2010.07168). So a metal's formation energy can be about 0.1 eV too high for each Sn atom, as our fit to measured intermetallics also finds, with a wide scatter. That changes its energy above the hull only where elemental Sn is a competing phase."], "structure": {"cell": {"a": 12.166, "b": 6.666, "c": 12.371, "beta": 106.23}, "sites": [["Au", "4c", 0.25, 0.25, 0], ["Au", "4e", 0, 0.2401, 0.25], ["Ga", "8f", 0.1065, 0.0705, 0.6679], ["Sn", "8f", 0.0291, 0.2768, 0.0225], ["Sn", "8f", 0.1529, 0.4269, 0.7928], ["Sn", "8f", 0.218, 0.1192, 0.3917]], "relaxed_in": "r²SCAN", "starting_structure": "a calculated one from the Alexandria database"}, "values": {"sites": {"Sn1": {"isomer_shift_mm_per_s": 2.49, "quadrupole_splitting_mm_per_s": 0.43, "Vzz_1e21_V_per_m2": 4.45, "asymmetry": 1.0}, "Sn2": {"isomer_shift_mm_per_s": 2.47, "quadrupole_splitting_mm_per_s": 0.25, "Vzz_1e21_V_per_m2": -2.68, "asymmetry": 0.95, "Vzz_axis": "at 87° to its shortest bond (to Au)"}, "Sn3": {"isomer_shift_mm_per_s": 2.62, "quadrupole_splitting_mm_per_s": -0.4, "Vzz_1e21_V_per_m2": 4.5, "asymmetry": 0.72, "Vzz_axis": "at 78° to its shortest bond (to Au)"}}, "mean_isomer_shift_mm_per_s": 2.52}, "ground_state": {"method": "r²SCAN", "program": "dft", "energy_above_hull_meV_per_atom": 123, "magnetic_order": "none"}, "notes_on_the_results": {"notes": ["At Sn1 the asymmetry is so near 1 that the quadrupole splitting and Vzz have no sign.", "At Sn2, a coarser mesh of k-points changes the quadrupole splitting by 0.03 mm/s.", "At Sn3, a coarser mesh of k-points changes the quadrupole splitting by 0.02 mm/s.", "By Löwdin's projections, Sn1's valence shell holds 1.55 s and 2.47 p electrons, of which the p orbital along the axis of Vzz holds 0.80 electrons, and the two across it 0.83 each on average; Sn2's valence shell holds 1.56 s and 2.46 p electrons, of which the p orbital along the axis of Vzz holds 0.81 electrons, and the two across it 0.82 each on average; Sn3's valence shell holds 1.61 s and 2.38 p electrons, of which the p orbital along the axis of Vzz holds 0.74 electrons, and the two across it 0.82 each on average. These counts move charge from anions to cations, so they compare only between sites with like neighbours, and to about 0.03 electron. In our tests an imbalance of under 0.2 electron followed the gradient poorly. In a few test crystals an s electron was worth about +3.6 mm/s of shift, and a p electron −0.4."]}, "run_times": {"this_property": ["r²SCAN single point with electric field gradients, 2 runs (20 atoms): 41 s (192 k-points) and 58 s (420 k-points) on 16 vCPUs (Intel Xeon).", "r²SCAN single point (20 atoms, 192 k-points): 85 s on 16 vCPUs (Intel Xeon).", "Together these used 49 vCPU-minutes."]}}